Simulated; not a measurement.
{"formula": "YTiSi2O7", "space_group": "C2", "property": "piezoelectric response", "method": {"name": "r²SCAN+U (U = 1.4 eV on Ti), from the Berry phases and stresses of strained cells, the Born charges and the vibrations at Γ, at 0 K, with those charges from Berry phases, and with the electronic permittivity in HSE06, in its magnetic order", "program": "dft", "known_error": "In our tests of r²SCAN on three crystals like wurtzite, d₃₃ was 2 to 20% from the measured one, and a soft crystal's coefficients, or those whose electrons' and atoms' parts largely cancel, can be much further off; none of those tests was on a magnet."}, "notes": ["Perturbation theory here doesn't take r²SCAN with spin, so the electronic permittivity, on which k² and g rest in part, is HSE06's. In our tests HSE06's electronic permittivity was 5% below the measured one in MnO, and 7 to 25% below PBEsol+U's in four oxides.", "The coefficients are the independent ones of one domain, in Voigt's notation, with x along a and y in the plane of a and b. e is for a held strain, and d for a free crystal. Both change sign in the inverted crystal.", "The remaining notes are on the crystal's structure and ground state.", "r²SCAN+U can choose the wrong magnetic order, or give one to a crystal that really has none.", "A U can give moments to a compound with one d electron that really has none, as it does the metal SrVO₃, and VO₂, whose ions really pair."], "caution": "The crystal's structure or ground state is in some doubt; see the notes after the results.", "structure": {"cell": {"a": 6.653, "b": 8.604, "c": 4.641, "beta": 100.57}, "sites": [["Y", "2a", 0, 0, 0], ["Ti", "2a", 0, 0.614, 0], ["Si", "4c", 0.2206, 0.293, 0.4142], ["O", "2b", 0, 0.2433, 0.5], ["O", "4c", 0.1187, 0.8003, 0.2797], ["O", "4c", 0.2104, 0.453, 0.228], ["O", "4c", 0.2354, 0.6463, 0.791]], "relaxed_in": "r²SCAN+U (U = 1.4 eV on Ti)", "starting_structure": "a calculated one from the Alexandria database"}, "values": {"largest_longitudinal_e_C_per_m2": 0.86, "largest_longitudinal_d_pC_per_N": 7.4, "largest_shear_d_pC_per_N": 16.0, "size_of_hydrostatic_d_pC_per_N": 2.7, "largest_longitudinal_g_mV_m_per_N": 77.0, "largest_thickness_coupling_k2_percent": 3.9, "largest_shear_thickness_coupling_k2_percent": 10.3, "largest_clamped_film_e31f_C_per_m2": 0.84, "largest_harvesting_figure_GPa": 7.2, "e_C_per_m2": {"e14": 0.35, "e16": 0.22, "e21": -0.34, "e22": -0.34, "e23": -0.38, "e25": 0.3, "e34": -0.58, "e36": 0.41}, "d_pC_per_N": {"d14": 4.6, "d16": 1.5, "d21": 0.1, "d22": -2.1, "d23": -0.8, "d25": 4.2, "d34": -12.6, "d36": 10.7}, "elastic_constants_GPa": {"C11": 334, "C12": 106, "C13": 125, "C22": 205, "C23": 124, "C33": 218, "C44": 66.6, "C55": 93.8, "C66": 66.6, "C15": -14.7, "C25": 40.6, "C35": 8.8, "C46": 24.4}}, "ground_state": {"method": "r²SCAN+U", "program": "dft", "energy_above_hull_meV_per_atom": 0, "magnetic_order": "ferromagnetic", "kind_of_order_is_decided_in_this_method": false}, "notes_on_the_results": {"notes": ["The longitudinal e is largest in size along (x, y, z) = (−0.34, 0.63, 0.70), at −0.86 C/m². Of that, +0.05 comes from the electrons with the atoms held, and −0.91 from the atoms' shifts, to which the vibration at 125 cm⁻¹ (62% Y, 22% Ti and 13% O, by kinetic energy) gives −0.55.", "A plate's most nearly longitudinal thickness vibration has a coupling k² of up to 3.9%, with the plate's normal along (x, y, z) = (−0.34, 0.69, 0.64). Along it, the static permittivity with the cell held is 9.9, and the stiffness against stretching is 205 GPa. A shear thickness vibration's k² is up to 10.3%, with the normal along (x, y, z) = (−0.45, 0.00, 0.89). Its motion is along (x, y, z) = (0.00, 1.00, 0.00), with an e of 0.72 C/m² in size and a stiffness at zero field of 47.1 GPa. The static permittivity along that normal is 10.8.", "In a film that its substrate holds in the plane, the transverse coefficient e₃₁,f, which is the charge on its faces for a stretch in the plane, is up to 0.84 C/m² in size, with the film's normal along (x, y, z) = (−0.62, 0.40, 0.68). With that normal, e₃₁,f is +0.84 C/m² for a stretch along (x, y, z) = (−0.23, 0.73, −0.64), against +0.30 for one across that. Of the +0.84, −0.07 comes from the electrons with the atoms held, and +0.91 from the atoms' shifts, which follow the vibration at 125 cm⁻¹ (62% Y, 22% Ti and 13% O, by kinetic energy). The harvesting figure e₃₁,f²/ε is up to 7.2 GPa, with the normal along (x, y, z) = (−0.60, 0.42, 0.68), where the film's relative permittivity is 11.2.", "In size, the largest longitudinal d is 7.4 pC/N, along (x, y, z) = (−0.35, 0.61, 0.71). The largest voltage coefficient g of a plate with electrodes on its faces, which is d over the free crystal's permittivity, both along its normal, is 77.0 mV m/N, along (x, y, z) = (−0.32, 0.66, 0.68). The largest shear coefficient of any cut is 16.0 pC/N in size, with the field along (x, y, z) = (−0.40, 0.00, 0.92), and the shear in a plane that contains the field. The hydrostatic coefficient, which is the polarisation that an equal pressure on all sides gives, is 2.7 pC/N in size. For a field along the polar axis, in whichever sense gives the larger result, the least of the three principal strain coefficients is −1.8 pC/N.", "For comparison, the crystal was relaxed again and calculated wholly in PBEsol, with a U of 4 eV on Ti. Its volume there is 0.1% larger. Its gap on the k-mesh is then 3.20 eV. That gives a largest longitudinal e of 0.83 C/m² and d of 7.7 pC/N. That relaxation, and any run in PBEsol with phonons or Berry phases, count in this record's times, but not in its values.", "The remaining notes are on the crystal's structure and ground state.", "The magnetic order is undecided, since the lowest states are too close to rank with confidence.", "The gap depends on the order: in r²SCAN+U and on the same k-points, another state, with opposed spins and no net moment, has a gap that is 0.08 eV wider."]}, "run_times": {"this_property": ["r²SCAN+U finite-difference Γ-point phonons with their ground state (11 atoms, 120 k-points, spin-polarised): 6.0 min on 16 vCPUs (Intel Xeon).", "r²SCAN+U single point with Berry-phase polarisation, 38 runs (11 atoms, spin-polarised): from 12 s to 42 s (both of those: 252 k-points) on 16 vCPUs (Intel Xeon), summing to 17 min.", "r²SCAN+U single point with Berry-phase polarisation, 5 runs (11 atoms, 150 k-points, spin-polarised): 48 to 59 s each on 4 vCPUs (Intel Xeon), summing to 4.4 min.", "HSE06 single point (11 atoms, 36 k-points, spin-polarised): 68 s on 16 vCPUs (Intel Xeon).", "HSE06 DFPT permittivity and Born charges with their ground state (11 atoms, 36 k-points, further k-points of its own for the field's response, spin-polarised): 3.4 min on 16 vCPUs (Intel Xeon).", "PBEsol+U single point, 5 runs (11 atoms, spin-polarised): from 14 s (48 k-points, light settings) to 46 s (324 k-points) on 4 vCPUs (Intel Xeon), summing to 1.8 min.", "PBEsol+U search for the lowest filling of the orbitals, 2 runs (11 atoms, 24 k-points, spin-polarised, light settings): 10 to 39 s each on 4 vCPUs (Intel Xeon).", "PBEsol+U relaxation (11 atoms, 75 k-points, spin-polarised, 6 steps): 31 s on 4 vCPUs (Intel Xeon).", "PBEsol+U single point with band energies, 2 runs (11 atoms, 324 k-points, spin-polarised): 16 s (bands at 44 k-points) and 30 s (bands at 146 k-points) on 16 vCPUs (Intel Xeon).", "PBEsol+U DFPT Γ-point phonons, permittivity and Born charges with their ground state (11 atoms, 75 k-points, further k-points of its own for the field's response, spin-polarised): 64 s on 16 vCPUs (Intel Xeon).", "PBEsol+U single point with Berry-phase polarisation, 9 runs (11 atoms, 150 k-points, spin-polarised): 22 to 51 s each on 4 vCPUs (Intel Xeon), summing to 4.9 min.", "Together these used 8.8 vCPU-hours."]}}